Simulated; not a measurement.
{"formula": "Cu2ZrTeSe2", "space_group": "C2/m", "property": "dielectric response", "method": {"name": "r²SCAN perturbation theory, at 0 K", "program": "dft", "known_error": "In our tests against measurements, in r²SCAN, electronic permittivities over 5, in transition metals' compounds, were typically 16% too high (12 crystals), and static ones under 20 in those compounds were 13% off (10, mostly measured at room temperature)."}, "notes": ["Our six compounds of Cu had electronic permittivities 15 to 38% too high.", "The indices and the reflectance, at normal incidence, hold well below the gap and above the vibrations, and the polarisability is by Clausius and Mossotti's relation. A single permittivity is a mean over directions, and the single index and the reflectance follow from the mean electronic permittivity. The principal indices are listed lowest first, and the birefringence is their spread.", "Tensors have x along a and y in the plane of a and b, and a Born tensor is that of the atom at its site's listed position, with a row for each direction of the field. An element's sites are numbered in the structure's order.", "The listed frequencies are harmonic, at Γ and transverse, with each degenerate set given once. Stability away from Γ wasn't calculated.", "The values leave out spin–orbit coupling.", "The remaining notes are on the crystal's structure and ground state.", "r²SCAN puts Cu's and Ag's filled d levels too high, so such a compound's gap is typically 0.6 to 1.1 eV too narrow, and can close."], "caution": "Some of these results are doubtful; see the notes after them.", "values": {"static_permittivity": 15.8, "electronic_permittivity": 12.0, "ionic_permittivity": 3.85, "refractive_index": 3.46, "principal_refractive_indices": [2.992, 3.277, 4.031], "birefringence": 1.039, "reflectance_below_the_gap": 0.304, "electronic_polarisability_Å3_per_formula_unit": 26.4, "static_permittivity_tensor": [[11.6, 0, 1.1], [0, 25.0, 0], [1.1, 0, 10.9]], "electronic_permittivity_tensor": [[9.89, 0, 0.89], [0, 16.2, 0], [0.89, 0, 9.8]], "born_charges_e": [{"site": "Cu1", "mean": 0.41, "tensor": [[0.69, 0, 0.28], [0, 0.17, 0], [0.1, 0, 0.37]]}, {"site": "Cu2", "mean": 0.76, "tensor": [[0.47, 0, -0.1], [0, 1.04, 0], [0.07, 0, 0.78]]}, {"site": "Zr", "mean": 3.92, "tensor": [[3.0, 0, 0.02], [0, 6.11, 0], [0.2, 0, 2.65]]}, {"site": "Te", "mean": -2.07, "tensor": [[-1.4, 0, 0.22], [0, -3.08, 0], [-0.16, 0, -1.72]]}, {"site": "Se1", "mean": -1.93, "tensor": [[-1.41, 0, -0.8], [0, -3.35, 0], [-0.37, 0, -1.05]]}, {"site": "Se2", "mean": -1.09, "tensor": [[-1.35, 0, 0.39], [0, -0.89, 0], [0.15, 0, -1.03]]}], "infrared_active_frequencies_cm-1": [61, 64, 94, 109, 114, 123, 136, 162, 176, 179, 182, 191, 193, 226, 273], "permittivity_that_each_adds": [0.3, 0.04, 0.15, 0.05, 0.01, 0.86, 0.06, 0.03, 0.15, 0.03, 0.02, 0.13, 1.6, 0.29, 0.13], "other_optical_frequencies_cm-1": [46, 65, 77, 84, 99, 99, 117, 134, 147, 150, 150, 172, 177, 181, 192, 198, 236, 262], "highest_polar_longitudinal_frequency_cm-1": 279}, "structure": {"cell": {"a": 19.928, "b": 3.979, "c": 7.238, "beta": 100.6}, "sites": [["Cu", "4i", 0.0475, 0, 0.1553], ["Cu", "4i", 0.2877, 0, 0.5779], ["Zr", "4i", 0.3598, 0, 0.9583], ["Te", "4i", 0.2505, 0, 0.2188], ["Se", "4i", 0.077, 0, 0.8388], ["Se", "4i", 0.4124, 0, 0.662]], "relaxed_in": "r²SCAN", "starting_structure": "a calculated one from the Open Quantum Materials Database"}, "ground_state": {"method": "r²SCAN", "program": "dft", "energy_above_hull_meV_per_atom": 24, "magnetic_order": "none"}, "notes_on_the_results": {"notes": ["The k-mesh may be coarse for the vibrations. It wasn't refined further, since a small error in their forces would change the static permittivity by under 4%.", "The least direct gap is only 0.48 eV in r²SCAN, whose gaps are usually too narrow, so the electronic permittivity and the figures that grow with it may be too large. In our tests r²SCAN's ε∞ was 7% above measurement in GaAs, but 29% in Cu₂O, whose band edge has d states.", "Of the 3.85 that the ions add to the mean permittivity, 1.60 comes from the vibration at 193 cm⁻¹ (kinetic energy 51% Se and 49% Zr) and 0.86 from that at 123 cm⁻¹ (50% Te and 44% Cu). The lowest vibration that adds 0.1 or more is at 61 cm⁻¹ (53% Cu, 25% Te and 19% Se), and adds 0.30. The polar vibrations' mean frequency, weighted by what each adds and taken over inverse squares, is 128 cm⁻¹.", "The lowest optical vibration's kinetic energy is 43% Se, 29% Cu and 22% Zr, and the highest one's 51% Zr and 43% Se.", "With so narrow a gap the electronic permittivity can be far off.", "The structure's symmetry forbids piezoelectricity."]}, "run_times": {"this_property": ["r²SCAN DFPT Γ-point phonons, permittivity and Born charges with their ground state (12 atoms, 150 k-points, 600-point k-mesh for the density and further k-points of its own for the field's response): 7.2 min on 16 vCPUs (Intel Xeon)."]}}